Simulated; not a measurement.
{"formula": "CaPd3PtB", "space_group": "P6/mmm", "property": "plasma frequency and Fermi velocity", "method": {"name": "r²SCAN", "program": "The DFT code and BoltzTraP2 26.3.1", "known_error": "In our tests on 28 metals, its plasma frequencies missed the measured ones by 13% in the median and were mostly too high, most of all in the magnets Fe and FeSn, at 1.7 and 2.6 times the measured."}, "notes": ["BoltzTraP2 interpolated the bands from 231 irreducible k-points. The sums over the Fermi surface are at 300 K, without spin–orbit coupling. The plasma frequency is Drude's, unscreened. All electrons are taken to have one mean free path λ, which isn't calculated. Correlations that make electrons heavier are left out."], "values": {"plasma_frequency_eV": 4.02, "rms_fermi_velocity_1e5_m_per_s": 5.68, "resistivity_times_mean_free_path_1e-16_ohm_m2": 18.2, "lowest_plasma_frequency_eV": 3.54, "highest_plasma_frequency_eV": 4.83, "resistivity_times_mean_free_path_along_best_axis_1e-16_ohm_m2": 13.1, "resistivity_times_mean_free_path_along_worst_axis_1e-16_ohm_m2": 22.6}, "structure": {"cell": {"a": 5.445, "c": 7.495}, "sites": [["Ca", "1a", 0, 0, 0], ["Ca", "1b", 0, 0, 0.5], ["Pd", "6i", 0.5, 0, 0.3056], ["Pt", "2c", "1/3", "2/3", 0], ["B", "2d", "1/3", "2/3", 0.5]], "relaxed_in": "r²SCAN", "starting_structure": "a calculated one from the Open Quantum Materials Database"}, "ground_state": {"method": "r²SCAN", "program": "dft", "energy_above_hull_meV_per_atom": 72, "magnetic_order": "none"}, "notes_on_the_results": {"notes": ["The plasma frequency is 3.54 eV in the ab plane and 4.83 along c, with a root mean square of 4.02. On their own k-mesh, these sums have 0.31 states per eV and atom at the Fermi level.", "The resistivity times λ is 22.6 × 10⁻¹⁶ Ω m² in the ab plane and 13.1 along c, with a harmonic mean of 18.2."]}, "run_times": {"this_property": ["r²SCAN single point with band energies (12 atoms, 294 k-points, bands at 48 k-points): 21 s on 4 vCPUs (AMD EPYC).", "r²SCAN single point with band energies, 4 runs (12 atoms, 294 k-points): from 10 s (bands at 95 k-points) to 23 s (bands at 320 k-points) on 16 vCPUs (AMD EPYC), summing to 68 s.", "BoltzTraP2, band interpolation and Boltzmann transport, 3 runs (12 atoms, 7 bands): from 7 s (48 irreducible k-points) to 9 s (231 irreducible k-points) on 4 vCPUs (AMD EPYC), summing to 24 s.", "Together these used 21 vCPU-minutes."]}}